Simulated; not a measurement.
{"formula": "Sc5ZrAl3", "space_group": "P6_3/mcm", "property": "Bader charges", "method": {"name": "r²SCAN, with Bader's analysis of the density", "program": "our DFT code", "known_error": "In our tests on over 100 crystals, our DFT code's and VASP's mean charges of an element differed by 0.01 e in the median, and by about 0.3 e at most, in perchlorates, where our DFT code's match a calculation with all the electrons."}, "notes": ["A Bader charge is not an oxidation state: in a salt it's usually smaller, and in an alloy it also counts how the atoms share the space.", "Our own script averages the atoms' charges, and gives any maximum of the density on a bond between two like atoms of a non-metal or metalloid to those atoms.", "Electrons between the atoms, as in an electride, count as an atom's unless the density has a maximum there.", "The remaining notes are on the crystal's structure and ground state.", "r²SCAN can give a metal moments that are too large, or that the real one lacks, and can choose the wrong order."], "caution": "The crystal's structure or ground state is in some doubt; see the notes after the results.", "values": {"mean_charges_e": {"Sc": 1.23, "Zr": 0.47, "Al": -2.21}, "mean_basin_volumes_Å3": {"Sc": 13.7, "Zr": 21.3, "Al": 33.4}}, "structure": {"cell": {"a": 8.466, "c": 6.135}, "sites": [["Sc", "4d", "1/3", "2/3", 0], ["Sc", "6g", 0.3312, 0, 0.25], ["Zr", "2b", 0, 0, 0], ["Al", "6g", 0.6658, 0, 0.25]], "relaxed_in": "r²SCAN", "starting_structure": "a calculated one from the Alexandria database"}, "ground_state": {"method": "r²SCAN", "program": "our DFT code", "energy_above_hull_meV_per_atom": 9, "magnetic_order": "ferrimagnetic"}, "notes_on_the_results": {"notes": ["The remaining notes are on the crystal's structure and ground state.", "In its magnetic order, a distortion shifts atoms by up to 0.02 Å, which is averaged out in the structure that is given."]}, "run_times": {"this_property": ["Our DFT code, r²SCAN single point with Bader charges (36 atoms, 144 k-points, spin-polarised): 3.8 min on 16 vCPUs (AMD EPYC)."]}}